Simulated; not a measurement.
{"property": "formation energy and charge levels of a defect in a 2D semiconductor or insulator", "host": "monolayer InSe (GaSe type)", "formula": "InSe", "defect": "Ir on a site of In", "symbol": "Ir_In", "series": ["Atoms on a site of In, in monolayer InSe, with what is put in changing", "Monolayers with Ir on the site of a cation, with the host changing"], "method": "Plane-wave PAW DFT in our DFT code, on a free-standing monolayer that repeats only in its plane, with no symmetry and no vibrations. r²SCAN+rVV10 made 92 rough relaxations in a cell of 36 sites at one k-point, from different sites, remade bonds, random moves and net spins, and from the lowest neutral shapes among 120 relaxations in a learned potential. The search had no starts from the learned potential PET-MAD. In 3,051 other cases its starts gave a neutral form over 0.1 eV (4% of a typical gap) below the other first starts' in 1.0%, and such a form of another defect in 2.4%. That test covered only neutral states. r²SCAN+rVV10 relaxed the lowest few at each charge in the main cell of 144 sites at Γ, and HSE06, which has no dispersion here, relaxed the lowest few of those, and each charge's shape at the next. r²SCAN+rVV10 also tried HSE06's lowest. rev-vdW-DF2 relaxed only r²SCAN+rVV10's lowest, or failing that HSE06's. Each of these three functionals has its own lattice, which is held. Forces were brought under 0.025 eV/Å. The charges from −2 to +2 were tried. The screened hybrid is a single point on HSE06's structure. It is r²SCAN with a share of exact exchange that follows the sheet's calculated screening, from 14% at short range to 100% at long range. Spin–orbit coupling is only in the values that name it, which are single points with any moment along the normal. Each listed charge's lowest state in the main cell was tested by our DFT code's search for lower electronic states. A charged cell is corrected to a lone defect by our own form of the dielectric-slab correction (after Komsa and others, Phys. Rev. X 4, 031044), with r²SCAN+rVV10's static polarisabilities and the far atoms' potentials.", "lab_check_and_known_error": "This kind missed its lab check for levels, sites and ionisation energies, and passed it for the type of doping. The levels were measured by tunnelling in Mo and W dichalcogenides on substrates, while these sheets are free, and are themselves uncertain by 0.1 to 0.35 eV. With spin–orbit shifts added, HSE06's one-electron levels missed 21 measured depths by 0.30 eV on average (14% of the gap, against a mark of 10%), mostly by being shallower, and ordered 87% of clearly different pairs rightly. Its charge transition levels missed 12 by 0.29 eV (15%), the screened hybrid's by 0.27 (14%), and both ordered only 55% rightly. HSE06 had the measured type of doping in 24 of 26 cases, and the site, shape or spin in 10 of 14, some of them measured on thicker crystals, and two hosts' ionisation energies missed by 3% on average. Before doubtful measurements were set aside those were 25 of 29, 10 of 15 and, for three hosts, 6%. No formation energy was checked against a measurement. In r²SCAN+rVV10, and mostly in Mo and W dichalcogenides, a cell about twice as large moved formation energies and levels by 0.02 eV on average (under 1% of the mean energy or gap), though a shallow carrier's can move by 0.2. In that functional VASP repeated 49 formation energies to 0.02 eV on average (0.7% of their mean size), and 99 levels to under 0.01 eV (0.3% of the gap). In 59 cases from across this kind, a search with three times the starts found an HSE06 state that was over 0.1 eV lower (4% of a typical gap) at 10 of 195 charges, by up to 0.85 eV, though at none in a Mo or W dichalcogenide.", "definitions": "A defect counts as named while its guests stay near their sites and no other atom leaves its own by most of a bond. Other defects of the same atoms, such as swaps, weren't searched in full. Charge transition levels are thermodynamic, between the lowest shapes and spins found at each charge, and include the weakly screened energy of charging a sheet in vacuum. Of the band gaps, only the screened hybrid's and G₀W₀'s have that energy too, so a level just beyond another method's edge (a negative depth) can be inside a free sheet's gap. The screened hybrid's depths can be a few tenths of an eV too large, as its gap is mostly wider than G₀W₀'s and lacks spin–orbit coupling. A substrate or a dielectric would narrow the gap, and make donors and acceptors shallower. A carrier spreads over the cell if its mean weight on the outer half of the atoms is over 60% of that on all. A charge that is only such a carrier isn't counted, and a method that doesn't hold a charge has no value for its levels. A defect that is positive at mid-gap acts as a donor, and one that is negative as an acceptor, while a neutral one may still be a deep trap. There two charges are given where a level lies within 0.1 eV, and a neutral defect's spread carrier counts as given up. The screening length is 2π times the in-plane polarisability. One-electron levels are Kohn–Sham eigenvalues above that method's valence band, aligned by the far atoms with no charge correction. They're among the ten bands on either side of the last filled one, less those that spread over the cell. Without spin or spin–orbit coupling each holds two electrons. HSE06's solid reservoirs have r²SCAN+rVV10's cells, which are scaled to its own minimum unless they hold layers, chains or molecules. In a limit that is rich in one of the host's elements, the monolayer sets the other's, and no further compound is considered. A method in which the monolayer is unstable against its elements has no such limits. Heights count from the bent sheet, and nearest atoms are in Å from the defect's middle, with z along the normal. Moments are Hirshfeld's. A small v is a vacancy.", "notes": ["HSE06 suits metals poorly, so its formation energies that rest on metallic Ir are less sure, though the levels don't rest on that. In HSE06, r²SCAN+rVV10 and rev-vdW-DF2 that metal has a cohesion of about 6.4, 7.6 and 7.7 eV an atom."], "host_values": {"lattice_constants_Å": {"HSE06": [4.039], "r²SCAN+rVV10": [4.007], "rev-vdW-DF2": [4.049]}, "bonds_in_HSE06_Å": {"In–Se": [2.65], "In–In": [2.8]}, "band_gap_eV": {"HSE06": 2.27, "screened hybrid": 3.18, "r²SCAN+rVV10": 2.07, "rev-vdW-DF2": 1.46, "r²SCAN+rVV10 with spin–orbit coupling": 2.05, "G₀W₀ from r²SCAN, on HSE06's structure": 3.02}, "valence_band_from_the_vacuum_eV": {"HSE06": -6.43, "screened hybrid": -6.95, "r²SCAN+rVV10": -6.27, "rev-vdW-DF2": -6.16, "r²SCAN+rVV10 with spin–orbit coupling": -6.24}, "static_screening_length_in_r²SCAN+rVV10_Å": 40.1, "carriers_trapped_by_the_perfect_sheet": {"about": "In the same cells and methods, the sheet with no defect was searched for a pair of holes or of electrons that traps itself, from joined atoms and broken bonds, and in HSE06 for a single carrier, from a few distortions. A positive depth means that they are lower trapped than in the band, and a negative one that the state is metastable. No barrier to trapping was calculated, and none of this was checked against a measurement.", "states": [{"carriers": "a hole", "structure_in_HSE06": "No bond is made or broken. The largest moment is 0.09 μB, on Se.", "transition": "(+1/0)", "above_the_valence_band_eV": {"HSE06": -0.24, "screened hybrid": 0.2}}, {"carriers": "two holes", "structure_in_HSE06": "One In lies 1.09 Å outwards from a site of In, with 3 Se at 2.52 Å. One In lies 1.09 Å outwards from a site of In, with 3 Se at 2.52 Å. Those two sites are 2.80 Å apart, one above the other.", "transition": "(+2/0)", "above_the_valence_band_eV": {"HSE06": -0.41, "screened hybrid": -0.05, "r²SCAN+rVV10": -0.74}}]}, "formation_energy_eV_per_formula_unit": {"HSE06": -1.29, "r²SCAN+rVV10": -1.2, "rev-vdW-DF2": -0.89}}, "formation_energy_when_neutral_eV": {"from fcc Ir and solid In (I4/mmm)": {"HSE06": 2.77, "r²SCAN+rVV10": 3.15, "rev-vdW-DF2": 2.94}, "on the two limits": "They are lower bounds, since a guest's own compounds with the host's elements may form first, which can raise them by several eV.", "In-rich, with Ir from fcc Ir": {"HSE06": 2.77, "r²SCAN+rVV10": 3.15, "rev-vdW-DF2": 2.94}, "Se-rich, with Ir from fcc Ir": {"HSE06": 1.47, "r²SCAN+rVV10": 1.95, "rev-vdW-DF2": 2.05}}, "charge_with_the_Fermi_level_at_mid_gap": {"HSE06": "0", "screened hybrid": "0", "r²SCAN+rVV10": "0", "rev-vdW-DF2": "0"}, "charges_stable_within_the_gap": {"HSE06": [1, 0, -1], "screened hybrid": [1, 0, -1]}, "charge_transition_levels": [{"transition": "(+2/+1)", "from_the_vacuum_eV": {"HSE06": -7.13, "screened hybrid": -7.25, "r²SCAN+rVV10": -7.03, "rev-vdW-DF2": -6.85, "r²SCAN+rVV10 with spin–orbit coupling": -7.0}, "above_the_valence_band_eV": {"HSE06": -0.7, "screened hybrid": -0.31, "r²SCAN+rVV10": -0.76, "rev-vdW-DF2": -0.69, "r²SCAN+rVV10 with spin–orbit coupling": -0.76}, "below_the_conduction_band_eV": {"HSE06": 2.97, "screened hybrid": 3.49, "r²SCAN+rVV10": 2.83, "rev-vdW-DF2": 2.16, "r²SCAN+rVV10 with spin–orbit coupling": 2.81}, "notes_on_the_results": {"caution": ["In HSE06 and the screened hybrid the perfect sheet's own level for trapped holes is deeper than this one or within 0.2 eV of it, so in this step the defect holds them little better, if at all."]}}, {"transition": "(+1/0)", "from_the_vacuum_eV": {"HSE06": -6.05, "screened hybrid": -6.15, "r²SCAN+rVV10": -5.96, "rev-vdW-DF2": -5.85, "r²SCAN+rVV10 with spin–orbit coupling": -5.94}, "above_the_valence_band_eV": {"HSE06": 0.38, "screened hybrid": 0.79, "r²SCAN+rVV10": 0.31, "rev-vdW-DF2": 0.31, "r²SCAN+rVV10 with spin–orbit coupling": 0.3}, "below_the_conduction_band_eV": {"HSE06": 1.89, "screened hybrid": 2.39, "r²SCAN+rVV10": 1.76, "rev-vdW-DF2": 1.15, "r²SCAN+rVV10 with spin–orbit coupling": 1.75}}, {"transition": "(0/-1)", "from_the_vacuum_eV": {"HSE06": -4.65, "screened hybrid": -4.69, "r²SCAN+rVV10": -4.64, "rev-vdW-DF2": -4.75, "r²SCAN+rVV10 with spin–orbit coupling": -4.62}, "above_the_valence_band_eV": {"HSE06": 1.79, "screened hybrid": 2.25, "r²SCAN+rVV10": 1.63, "rev-vdW-DF2": 1.41, "r²SCAN+rVV10 with spin–orbit coupling": 1.62}, "below_the_conduction_band_eV": {"HSE06": 0.48, "screened hybrid": 0.92, "r²SCAN+rVV10": 0.44, "rev-vdW-DF2": 0.06, "r²SCAN+rVV10 with spin–orbit coupling": 0.43}}, {"transition": "(-1/-2)", "from_the_vacuum_eV": {"HSE06": -3.62, "screened hybrid": -3.65, "r²SCAN+rVV10": -3.68, "rev-vdW-DF2": -3.9, "r²SCAN+rVV10 with spin–orbit coupling": -3.67}, "above_the_valence_band_eV": {"HSE06": 2.81, "screened hybrid": 3.29, "r²SCAN+rVV10": 2.59, "rev-vdW-DF2": 2.25, "r²SCAN+rVV10 with spin–orbit coupling": 2.57}, "below_the_conduction_band_eV": {"HSE06": -0.54, "screened hybrid": -0.12, "r²SCAN+rVV10": -0.52, "rev-vdW-DF2": -0.79, "r²SCAN+rVV10 with spin–orbit coupling": -0.52}}], "agreement_of_the_methods": "HSE06, r²SCAN+rVV10 and rev-vdW-DF2 agree on the sign of the formation energy from the elements, and span 0.38 eV, or 12% of the largest. HSE06, screened hybrid, r²SCAN+rVV10 and rev-vdW-DF2 agree on its charge at mid-gap. From the vacuum, the 4 functionals' (+2/+1) levels span 0.40 eV, or 18% of HSE06's gap. From the vacuum, the 4 functionals' (+1/0) levels span 0.30 eV, or 13% of HSE06's gap. From the vacuum, the 4 functionals' (0/-1) levels span 0.11 eV, or 5% of HSE06's gap. From the vacuum, the 4 functionals' (-1/-2) levels span 0.28 eV, or 12% of HSE06's gap.", "states": [{"charge": 2, "method": "HSE06", "net_spin_μB": 0, "structure": "One Ir lies 0.20 Å outwards from a site of In, with 3 Se at 2.31 Å and 1 In at 2.74 Å.", "Bader_charges_e": ["Ir -0.05"], "one_electron_levels_in_the_gap_eV": {"HSE06": ["0.70 (×2): empty, 49% on Se, 38% on Ir, 13% on In", "1.43: empty, 48% on Se, 28% on In, 24% on Ir"], "r²SCAN+rVV10 with spin–orbit coupling": ["0.33 (×4): empty", "1.12 (×2): empty"]}, "charge_correction_eV": 2.68, "nearest_atoms": ["Ir 0.00 0.00 1.54", "Se 0.00 2.16 2.37", "Se 1.87 -1.08 2.37", "Se -1.87 -1.08 2.38", "In 0.00 0.00 -1.20"]}, {"charge": 1, "method": "HSE06", "net_spin_μB": 1, "structure": "One Ir lies 0.22 Å outwards and 0.15 Å sideways from a site of In, with 3 Se at 2.36 Å and 1 In at 2.68 Å.", "largest_moments_μB": ["Ir 0.56", "Se 0.10", "Se 0.10"], "Bader_charges_e": ["Ir -0.05"], "one_electron_levels_in_the_gap_eV": {"HSE06": ["1.13: up, empty, 46% on Se, 40% on Ir, 14% on In", "1.74: up, empty, 46% on Se, 28% on In, 26% on Ir", "1.20: down, empty, 44% on Ir, 40% on Se, 16% on In", "1.27: down, empty, 43% on Se, 42% on Ir, 14% on In", "1.83: down, empty, 45% on Se, 29% on In, 26% on Ir"], "r²SCAN+rVV10 with spin–orbit coupling": ["0.10: filled", "0.71: empty", "0.78: empty", "0.83: empty", "1.39: empty", "1.46: empty"]}, "charge_correction_eV": 0.68, "nearest_atoms": ["Ir 0.00 0.00 1.62", "Se -0.01 2.22 2.40", "Se 2.04 -0.88 2.42", "Se -2.04 -0.88 2.42", "In -0.01 0.14 -1.06", "In 2.01 -3.40 1.34", "In -2.02 -3.40 1.34", "In 2.11 3.61 1.34", "In -2.13 3.62 1.34"], "next_states_found": [{"higher_by_eV": {"HSE06": 0.42}, "net_spin_μB": 3, "structure": "One Ir lies 0.26 Å outwards from a site of In, with 3 Se at 2.33, 2.39 and 2.42 Å and 1 In at 2.67 Å."}]}, {"charge": 0, "method": "HSE06", "net_spin_μB": 2, "structure": "One Ir lies 0.22 Å outwards from a site of In, with 3 Se at 2.42 Å and 1 In at 2.63 Å.", "largest_moments_μB": ["Ir 1.23", "Se 0.15", "Se 0.15", "Se 0.14"], "Bader_charges_e": ["Ir -0.07"], "one_electron_levels_in_the_gap_eV": {"HSE06": ["0.04 (×2): up, filled, 63% on Se, 33% on In", "0.29 (×2): up, filled, 53% on Se, 34% on Ir, 13% on In", "1.98: up, empty, 46% on Se, 28% on In, 27% on Ir", "0.10 (×2): down, filled, 58% on Se, 30% on In, 12% on Ir", "1.97 (×2): down, empty, 47% on Ir, 35% on Se, 18% on In", "2.18: down, empty, 48% on Se, 35% on In, 17% on Ir"], "r²SCAN+rVV10 with spin–orbit coupling": ["0.07 (×2): filled", "0.15 (×2): filled", "0.55 (×2): filled", "1.41: empty", "1.54: empty", "1.60: empty", "1.81: empty"]}, "nearest_atoms": ["Ir 0.00 0.00 1.67", "In 0.00 0.00 -0.96", "Se 1.98 -1.14 2.47", "Se -1.98 -1.13 2.48", "Se 0.00 2.28 2.48", "In 2.07 3.52 1.39", "In -2.08 3.52 1.39", "In -2.01 -3.55 1.39", "In 2.01 -3.56 1.38", "In -4.09 0.05 1.39", "In 4.09 0.04 1.38"], "next_states_found": [{"higher_by_eV": {"HSE06": 0.07}, "net_spin_μB": 0, "structure": "One Ir lies 0.33 Å outwards and 0.29 Å sideways from a site of In, with 3 Se at 2.37 and 2.39 (×2) Å and 1 In at 2.61 Å."}]}, {"charge": -1, "method": "HSE06", "net_spin_μB": 1, "structure": "One Ir lies 0.32 Å outwards and 0.30 Å sideways from a site of In, with 3 Se at 2.40 (×2) and 2.50 Å and 1 In at 2.57 Å.", "largest_moments_μB": ["Ir 0.63", "Se 0.12"], "Bader_charges_e": ["Ir -0.22"], "one_electron_levels_in_the_gap_eV": {"HSE06": ["0.05: up, filled, 62% on Se, 34% on In", "0.31: up, filled, 54% on Se, 29% on In, 18% on Ir", "0.41: up, filled, 48% on Se, 28% on Ir, 24% on In", "0.83: up, filled, 45% on Ir, 40% on Se, 16% on In", "1.06: up, filled, 46% on Se, 39% on Ir, 14% on In", "0.02: down, filled, 64% on Se, 34% on In", "0.07: down, filled, 61% on Se, 34% on In, 5% on Ir", "0.40: down, filled, 47% on Se, 28% on Ir, 25% on In", "0.51: down, filled, 43% on Se, 35% on Ir, 22% on In", "0.93: down, filled, 46% on Ir, 38% on Se, 16% on In"], "r²SCAN+rVV10 with spin–orbit coupling": ["0.03 (×2): filled", "0.08 (×2): filled", "0.39: filled", "0.45: filled", "0.57: filled", "0.62: filled", "1.08: filled", "1.14: filled", "1.21: filled"]}, "charge_correction_eV": 0.67, "nearest_atoms": ["Ir 0.00 0.00 1.81", "In 0.17 -0.10 -0.75", "Se 2.07 -1.19 2.58", "Se -1.74 -1.51 2.51", "Se 0.43 2.26 2.51", "In -1.70 3.32 1.43", "In -3.73 -0.19 1.43", "In 2.20 -3.58 1.51", "In 4.20 -0.11 1.51"], "next_states_found": [{"higher_by_eV": {"HSE06": 0.14}, "net_spin_μB": 3, "structure": "One Ir lies 0.13 Å outwards from a site of In, with 3 Se at 2.48 Å and 1 In at 2.65 Å."}]}, {"charge": -2, "method": "HSE06", "net_spin_μB": 0, "structure": "One Ir lies 0.26 Å outwards and 0.42 Å sideways from a site of In, with 3 Se at 2.39, 2.48 and 2.58 Å and 2 In at 2.56 and 2.67 Å. Of the host's atoms, these have drawn apart: In–Se from 2.65 to 3.46 Å. The sheet bends by 0.1 Å across the cell.", "Bader_charges_e": ["Ir -0.39"], "one_electron_levels_in_the_gap_eV": {"HSE06": ["0.07: filled, 63% on Se, 36% on In", "0.12: filled, 62% on Se, 34% on In", "0.30: filled, 65% on Se, 33% on In", "0.43: filled, 45% on Se, 32% on Ir, 24% on In", "0.63: filled, 42% on Se, 39% on Ir, 19% on In", "0.99: filled, 45% on Ir, 38% on Se, 17% on In", "1.16: filled, 50% on Se, 25% on In, 24% on Ir"], "r²SCAN+rVV10 with spin–orbit coupling": ["0.07 (×2): filled", "0.14 (×2): filled", "0.31 (×2): filled", "0.53 (×2): filled", "0.79 (×2): filled", "1.19 (×2): filled", "1.33 (×2): filled"]}, "charge_correction_eV": 2.69, "nearest_atoms": ["Ir 0.00 0.00 1.77", "In 0.16 0.23 -0.77", "Se 2.21 -0.72 2.32", "Se 0.14 2.44 2.62", "Se -2.16 -0.51 2.89", "In -1.09 -2.40 1.35", "In 2.12 3.75 1.53", "In -1.84 3.76 1.55", "In 2.31 -3.17 1.41", "In -4.03 0.45 1.45"], "next_states_found": [{"higher_by_eV": {"HSE06": 0.31}, "net_spin_μB": 2, "structure": "One Ir lies 0.24 Å outwards and 0.71 Å sideways from a site of In, with 3 Se at 2.42 and 2.57 (×2) Å and 3 In at 2.63 and 3.00 (×2) Å."}]}], "lowest_neutral_shapes_of_the_search": [{"method": "r²SCAN+rVV10, roughly, in the small cell", "above_the_lowest_eV": 0.0, "net_spin_μB": 0, "structure": "One Ir lies 0.35 Å outwards and 0.34 Å sideways from a site of In, with 3 Se at 2.35, 2.38 and 2.40 Å and 1 In at 2.60 Å."}, {"method": "r²SCAN+rVV10, roughly, in the small cell", "above_the_lowest_eV": 0.03, "net_spin_μB": 0, "structure": "One Ir lies 0.35 Å outwards and 0.23 Å sideways from a site of In, with 3 Se at 2.37 Å and 1 In at 2.60 Å."}, {"method": "r²SCAN+rVV10, roughly, in the small cell", "above_the_lowest_eV": 0.1, "net_spin_μB": 2, "structure": "One Ir lies 0.20 Å outwards from a site of In, with 3 Se at 2.41 Å and 1 In at 2.62 Å."}], "run_times": ["r²SCAN+rVV10 single point in our DFT code (36 atoms): 12 s on 4 vCPUs (AMD EPYC).", "r²SCAN+rVV10 rough relaxations of the search, up to eight in turn, in our DFT code, 21 runs (36 atoms): 57 to 1,990 s each on 4 vCPUs (AMD EPYC 9755).", "relaxations with a learned potential, and not DFT (36 atoms): 2 s on one shared H100.", "r²SCAN+rVV10 single point in our DFT code, 4 runs (144 atoms): 93 to 231 s each on 16 vCPUs (AMD EPYC, AMD EPYC 9755).", "r²SCAN+rVV10 relaxation in our DFT code, 6 runs (144 atoms): 467 to 883 s each on 16 vCPUs (AMD EPYC 9755).", "r²SCAN+rVV10 relaxation in our DFT code, in which at least one calculation stopped for want of memory, 8 runs (144 atoms): 242 to 666 s each on 16 vCPUs (AMD EPYC 9755).", "r²SCAN+rVV10 relaxation in our DFT code, 8 runs (144 atoms): 22 to 45 s each on one H100.", "HSE06 single point in our DFT code (144 atoms): 15 s on one H200.", "HSE06 relaxation in our DFT code, 17 runs (144 atoms): 15 to 58 s each on one H100.", "HSE06 search for a lower electronic state in our DFT code, 6 runs (144 atoms): 55 to 112 s each on one H100.", "r²SCAN+rVV10 search for a lower electronic state in our DFT code, in which at least one calculation stopped for want of memory, 6 runs (144 atoms): 243 to 1,071 s each on 16 vCPUs (AMD EPYC 9755).", "r²SCAN+rVV10 search for a lower electronic state in our DFT code, 6 runs (144 atoms): 26 to 48 s each on one H100.", "screened hybrid single point in our DFT code (144 atoms): 60 s on one H200.", "screened hybrid single point with a search for a lower electronic state in our DFT code, 5 runs (144 atoms): 122 to 328 s each on one H100.", "rev-vdW-DF2 single point in our DFT code (144 atoms): 48 s on 16 vCPUs (AMD EPYC).", "rev-vdW-DF2 relaxation with a search for a lower electronic state in our DFT code, 5 runs (144 atoms): 289 to 892 s each on 16 vCPUs (AMD EPYC 9755).", "r²SCAN+rVV10 spin–orbit single point in our DFT code (144 atoms): 19 s on one H200.", "r²SCAN+rVV10 spin–orbit single point with a search for a lower electronic state in our DFT code, 5 runs (144 atoms): 35 to 145 s each on one H100.", "r²SCAN+rVV10 single point in our DFT code, in which at least one calculation stopped for want of memory, 3 runs (144 atoms): 242 to 627 s each on 16 vCPUs (AMD EPYC 9755).", "r²SCAN+rVV10 single point in our DFT code, 3 runs (144 atoms): 17 to 28 s each on one H100."]}